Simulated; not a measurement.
{"subject": "a clean grain boundary", "material": "Rh (fcc)", "boundary": "Σ3 (33-1)/(1 1 13)[1-10] asymmetric tilt boundary", "method": "Plane-wave PAW DFT in our DFT code, at 0 K, without vibrations or spin–orbit coupling. The cell is a periodic bicrystal of 107 atoms, with two equivalent boundaries about 16 Å apart. r²SCAN relaxed its atoms (to 0.01 eV/Å, from a shaken start in place of the program's test for saddles) and its third vector, with the other two held at r²SCAN's bulk lattice. The boundary's energy is the bicrystal's excess over the perfect crystal, on the same k-points in the plane. The work of separation is the energy to part one boundary into two faces in the same repeat, so it has no plastic work and no larger reconstruction. The faces are as the cut leaves them, and may keep part of the boundary. r²SCAN relaxed the faces on a coarser mesh, and their energy is on the bicrystal's. The values in PBEsol and RPBE are single points on r²SCAN's structures, scaled evenly to each method's own bulk volume. The bicrystal's mesh has 72 k-points, a Gaussian smearing of 0.15 eV is extrapolated to none, and the smooth cutoff's middle is 450 eV in r²SCAN, 450 eV in PBEsol and 450 eV in RPBE. The search for lower electronic states was on for these energies.", "search": "Potentials only proposed the structures. 3,553 trials, many with annealing, varied the grains' slide and the boundary's number of atoms, in repeats of up to 2 coincidence cells. Most ran on the learned potential NEP89, and the learned potential PET-MAD ranked the best. The first two searches, which were independent, ended on the same energy. r²SCAN relaxed 5 candidates, and this is the lowest that ended soundly, or the simplest within 0.003 J/m² plus 0.7% of it. The cut is the weakest that the potential found among 85 flat and wavy ones, with the two weakest compared in r²SCAN.", "lab_check": "This sort missed its lab check, of clean boundaries in metals. The median of three of our higher-energy boundaries stood for a polycrystal. The energies were measured hot, and ours are at 0 K. Works of separation are unchecked.", "our_tests": "These are of samples from all our crystals. Of 62 boundaries searched again, about three times as long and from other seeds, 4 fell by 3 to 5% in energy and no other by over 1%. In 30, grains 1.7 times as thick changed the energy by 1.3% on average (at most 6.5%), and the excess volume by 0.03 Å (10% of its mean). Relaxing 13 again, with no symmetry and the program's own tolerances and test for saddles, left 12 within 0.5%, while one grain of the other transformed. On six, VASP's r²SCAN was within 3% of our DFT code's in the work of separation, and in the energy within 4%, or 0.003 J/m² for a twin of 0.02.", "geometry": {"disorientation_deg": 60.0, "lower_grain's_directions": {"x": "[1-10]", "y": "[-1-1-6]"}, "r²SCAN_lattice_constants_A": [3.801, 3.801, 3.801], "in_series": ["the misorientation of the (111) twin, on other planes through [1-10], at 48.5° (the plane's inclination to (111))"]}, "boundary_energy_J_m2": {"r²SCAN": 1.105, "PBEsol": 1.207, "RPBE": 0.987}, "work_of_separation_J_m2": {"r²SCAN": 4.47, "PBEsol": 4.87, "RPBE": 3.59}, "agreement": "The methods agree on the sign of the boundary's energy, and span 20% of r²SCAN's value. The methods agree on the sign of the work of separation, and span 29% of r²SCAN's value.", "r²SCAN_plain_faces": {"about": "r²SCAN relaxed the perfect crystal's slab, 14 Å thick or more and in its smallest repeat, at the flat cut on this plane that the potential found weakest. Where the grains' planes differ, it's the mean of their two slabs. The work to those faces is the work of that cleaving less the boundary's energy.", "work_of_cleaving_the_perfect_crystal_J_m2": 5.28, "work_of_separation_to_those_faces_J_m2": 4.17}, "r²SCAN_form": {"about": "A bond joins atoms within 3.24 Å. An atom is disturbed if its nearest shells, of twelve or more atoms, lie, as a root mean square, over a tenth of the shortest bond from their places in either grain. A hole's radius is the distance from its middle to the nearest nucleus. Counts are for one boundary.", "excess_volume_A3_per_A2": 0.2, "repeat_in_coincidence_cells": 1, "repeat's_area_A2": 47.2, "the_boundary's_plane_is": "no mirror or glide plane", "disturbed_atoms_per_nm2": 33.9, "net_bonds_missing_per_nm2": 14.8, "bonds_cut_in_separation_per_nm2": 48.7, "shortest_distances_A": {"bicrystal": {"Rh–Rh": 2.54}, "bulk": {"Rh–Rh": 2.69}}, "roomiest_hole's_radius_A": {"bicrystal": 2.07, "bulk": 1.9}}, "r²SCAN_sites": {"about": "The 12 most disturbed of the boundary's unlike sites, and then the bulk's.", "columns": ["element", "height_over_the_boundary_A", "in_each_repeat", "bonds", "shortest_bond_A", "mean_bond_A", "voronoi_volume_A3", "bader_charge_e"], "rows": [["Rh", -0.31, 1, 11, 2.54, 2.7, 14.5, -0.02], ["Rh", 2.08, 1, 12, 2.63, 2.67, 13.4, -0.03], ["Rh", -1.14, 1, 11, 2.59, 2.72, 15.0, -0.01], ["Rh", 3.17, 1, 11, 2.65, 2.72, 14.9, 0.0], ["Rh", 0.34, 1, 12, 2.63, 2.68, 13.5, -0.02], ["Rh", -1.39, 1, 12, 2.63, 2.68, 13.5, -0.02], ["Rh", -3.12, 1, 11, 2.59, 2.64, 13.6, -0.03], ["Rh", 3.79, 1, 11, 2.56, 2.65, 13.7, 0.0], ["Rh", 1.35, 1, 11, 2.56, 2.66, 14.0, 0.0], ["Rh", -2.87, 1, 11, 2.59, 2.68, 14.3, 0.0], ["Rh", 0.76, 1, 11, 2.64, 2.73, 15.1, 0.0], ["Rh", -3.58, 1, 11, 2.68, 2.75, 15.5, -0.01], ["Rh", "bulk", null, 12, 2.69, 2.69, 13.7, 0.0]]}, "r²SCAN_other_forms": [{"repeat_in_coincidence_cells": 1, "boundary_energy_J_m2": 1.109, "excess_volume_A3_per_A2": 0.22}], "r²SCAN_structure": {"about": "The relaxed bicrystal, in Cartesian Å. One boundary lies at z = 15.75, and the other at about -1.", "cell": [[2.687, 0.0, 0.0], [1.344, 17.571, 0.0], [1.344, 1.618, 31.495]], "atoms": ["Rh 2.02 8.12 0.50", "Rh 2.02 14.35 0.55", "Rh 2.02 5.52 0.70", "Rh 2.02 2.70 0.75", "Rh 3.36 12.24 1.46", "Rh 0.67 0.49 1.55", "Rh 2.02 10.05 2.23", "Rh 3.36 15.87 2.34", "Rh 0.67 4.19 2.48", "Rh 3.36 7.80 2.94", "Rh 2.02 13.74 3.21", "Rh 2.02 2.01 3.29", "Rh 3.36 11.54 4.03", "Rh 2.02 5.78 4.07", "Rh 2.02 17.41 4.11", "Rh 2.02 9.35 4.81", "Rh 3.36 15.25 4.95", "Rh 0.67 3.60 5.01", "Rh 2.02 13.07 5.80", "Rh 3.36 7.28 5.80", "Rh 2.02 1.40 5.85", "Rh 3.36 10.88 6.62", "Rh 2.02 16.79 6.69", "Rh 2.02 5.15 6.72", "Rh 3.36 14.62 7.53", "Rh 2.02 8.79 7.55", "Rh 0.67 2.96 7.58", "Rh 2.02 12.42 8.38", "Rh 2.02 0.78 8.42", "Rh 3.36 6.69 8.49", "Rh 2.02 16.17 9.26", "Rh 3.36 10.29 9.31", "Rh 2.02 4.51 9.31", "Rh 3.36 13.97 10.10", "Rh 0.67 2.32 10.15", "Rh 2.02 8.22 10.30", "Rh 3.36 17.73 11.00", "Rh 2.02 11.79 11.03", "Rh 3.36 6.03 11.08", "Rh 2.02 15.56 11.81", "Rh 2.02 3.83 11.89", "Rh 3.36 9.77 12.17", "Rh 3.36 13.38 12.63", "Rh 0.67 1.70 12.76", "Rh 2.02 7.52 12.88", "Rh 3.36 17.09 13.56", "Rh 3.36 5.33 13.65", "Rh 2.02 14.87 14.36", "Rh 2.02 12.05 14.40", "Rh 2.02 3.22 14.56", "Rh 2.02 9.45 14.60", "Rh 0.67 1.02 15.32", "Rh 2.02 6.69 15.44", "Rh 3.36 16.35 16.09", "Rh 3.36 13.58 16.23", "Rh 3.36 10.95 16.43", "Rh 3.36 4.69 16.51", "Rh 3.36 8.41 16.74", "Rh 2.02 2.49 17.10", "Rh 4.70 17.82 17.82", "Rh 2.02 15.08 18.00", "Rh 2.02 12.45 18.25", "Rh 2.02 9.82 18.53", "Rh 2.02 7.06 18.60", "Rh 2.02 4.41 18.92", "Rh 2.02 1.72 19.54", "Rh 3.36 16.60 19.77", "Rh 3.36 13.95 20.02", "Rh 3.36 11.31 20.28", "Rh 3.36 8.61 20.47", "Rh 3.36 5.97 20.69", "Rh 3.36 3.35 21.06", "Rh 4.70 18.15 21.49", "Rh 4.70 15.46 21.78", "Rh 2.02 12.81 22.05", "Rh 2.02 10.15 22.28", "Rh 2.02 7.49 22.51", "Rh 2.02 4.86 22.79", "Rh 2.02 2.19 23.11", "Rh 3.36 17.00 23.49", "Rh 3.36 14.33 23.81", "Rh 3.36 11.69 24.09", "Rh 3.36 9.04 24.32", "Rh 3.36 6.38 24.55", "Rh 3.36 3.73 24.82", "Rh 4.70 18.61 25.11", "Rh 4.70 15.84 25.55", "Rh 2.02 13.22 25.92", "Rh 2.02 10.58 26.13", "Rh 2.02 7.88 26.32", "Rh 2.02 5.24 26.59", "Rh 2.02 2.59 26.83", "Rh 3.36 17.47 27.06", "Rh 3.36 14.77 27.68", "Rh 3.36 12.13 28.00", "Rh 3.36 9.37 28.07", "Rh 3.36 6.74 28.36", "Rh 3.36 4.10 28.60", "Rh 4.70 18.94 28.78", "Rh 3.36 16.70 29.50", "Rh 2.02 10.78 29.86", "Rh 4.70 14.50 30.09", "Rh 2.02 8.24 30.17", "Rh 2.02 5.61 30.37", "Rh 2.02 2.84 30.52", "Rh 3.36 12.50 31.17", "Rh 4.70 18.17 31.29"]}, "notes_on_the_results": {"doubts": ["In r²SCAN and RPBE the cleaved cell is spin-polarised."]}, "run_times": ["search for the boundary's low forms, on the learned potential NEP89 (in LAMMPS) and the learned potential PET-MAD, 4 runs: 578 to 979 s each on 16 vCPUs (AMD EPYC, Intel Xeon).", "r²SCAN relaxation of the bulk, in our DFT code (1 atoms): 15 s on 16 vCPUs (AMD EPYC).", "r²SCAN relaxation of one form of the boundary, with single points of it and of the perfect crystal, in our DFT code, 5 runs (100 to 107 atoms): 634 to 957 s each on 16 vCPUs (AMD EPYC, Intel Xeon).", "r²SCAN single points of the bicrystal and the perfect crystal, in our DFT code (107 atoms): 3,555 s on 32 vCPUs (AMD EPYC).", "search for the weakest cut, on the learned potential PET-MAD (107 atoms): 124 s on 16 vCPUs (AMD EPYC).", "r²SCAN relaxation and single point of the cleaved cell, in our DFT code, 3 runs (49 to 107 atoms): 62 to 928 s each on one H100.", "PBEsol relaxation of the bulk, in our DFT code (1 atoms): 12 s on 16 vCPUs (AMD EPYC).", "PBEsol single points of the bicrystal and the perfect crystal, in our DFT code, in which at least one calculation stopped for want of memory: 416 s on 16 vCPUs (AMD EPYC).", "PBEsol single points of the bicrystal and the perfect crystal, in our DFT code (107 atoms): 77 s on one H100.", "PBEsol single point of the cleaved cell, in our DFT code (107 atoms): 62 s on one H100.", "RPBE relaxation of the bulk, in our DFT code (1 atoms): 13 s on 16 vCPUs (AMD EPYC).", "RPBE single points of the bicrystal and the perfect crystal, in our DFT code (107 atoms): 82 s on one H100.", "RPBE single point of the cleaved cell, in our DFT code (107 atoms): 205 s on one H100.", "r²SCAN single points of the bicrystal and the perfect crystal, in our DFT code (100 atoms): 165 s on one H100.", "search for the perfect crystal's weakest flat cut, on the learned potential PET-MAD (17 atoms): 28 s on 8 vCPUs (AMD EPYC).", "r²SCAN relaxation and single point of the cleaved cell, in our DFT code (17 atoms): 1,496 s on 8 vCPUs (Intel Xeon)."]}